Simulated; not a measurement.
{"formula": "Rb3HgNp3S8", "space_group": "C2/m", "property": "relaxed structure and formation energy", "method": {"name": "r²SCAN+rVV10", "program": "dft", "known_error": "On compounds of Pa to Cm in our tests, with or without rVV10, it missed over 50 measured formation enthalpies by 0.07 to 0.08 eV per atom and 147 volumes by 2.2% on average."}, "notes": ["A learned potential took the relaxation's first steps, and DFT finished it. No distortion of lower symmetry was looked for, except any that an order of spins or orbitals brings, so the crystal may be unstable against one.", "The values with spin–orbit coupling rest on a further run, with no atom moved and the spins started along c. All the others leave it out. With Pa to Cm we haven't tested the coupling's effect on the formation energy against measurement, and it can differ much between functionals and between programs.", "The hull is built from a list of measured and predicted phases of these elements, in the same method. Most of those were relaxed by a learned potential and then loosely by DFT, which in a few left the potential's cell as it was.", "In our tests the cohesive energies of Th to Cm missed by up to 1 eV per atom.", "The states at the Fermi level are averaged over about 0.1 eV.", "A label such as Rb1 counts that element's sites, in the structure's order.", "Our list of phases has no other structure of this formula, so none was compared.", "A partly filled 5f shell has several states in r²SCAN, and a calculation can end in one that is up to 0.1 eV per atom above the lowest, with another gap and another ranking of the magnetic orders. An order of the 5f electrons can distort a crystal far more here than it really does: in our tests it strained a cubic one by 3.5%.", "The moments on neptunium are the spins alone, without the orbital moment, which opposes the spin and is usually as large or larger. The real moments on neptunium, and their order, may be quite different, or they may vanish.", "Neptunium has no stable isotope, so this crystal is radioactive.", "r²SCAN+rVV10 can give a metal moments that are too large, or that the real one lacks, and can choose the wrong order."], "caution": "Some of these results are doubtful; see the notes after them.", "values": {"formation_energy_eV_per_atom": -1.569, "energy_above_hull_meV_per_atom": 58, "cohesive_energy_eV_per_atom": 4.41, "band_gap_eV": 0.0, "states_at_fermi_level_per_eV_per_atom": 0.3, "unenhanced_sommerfeld_coefficient_mJ_per_K2_per_mol_of_atoms": 0.71, "density_g_per_cm3": 5.44, "volume_Å3_per_atom": 29.01, "magnetic_order": "antiferromagnetic", "kind_of_order_is_decided_in_this_method": true, "net_moment_μB_per_formula_unit": 0.0, "formation_energy_with_spin_orbit_eV_per_atom": -1.554, "band_gap_with_spin_orbit_eV": 0.0, "states_at_fermi_level_with_spin_orbit_per_eV_per_atom": 0.35, "dimensions_of_bonding": 3, "is_polar": false, "nearest_neighbours_Å": {"Hg–S": 2.47, "Np–S": 2.69, "Rb–S": 3.28}, "neighbours": {"Rb1 and Rb2": "6 S at 3.28 to 3.41 Å [RbS₆ octahedron, angles 74 to 106°]", "Rb3 and Rb4": "6 S at 3.31 to 3.35 Å [RbS₆ octahedron, angles 73 to 107°]", "Hg": "6 S (2 at 2.47, 2 at 3.08 and 2 at 3.09 Å, the nearest two 180° apart)", "Np1": "6 S (4 at 2.69, 1 at 2.75 and 1 at 2.76 Å) [NpS₆ octahedron, angles 86 to 94°]", "Np2": "6 S (2 at 2.69, 2 at 2.80 and 2 at 2.82 Å) [NpS₆ octahedron, angles 83 to 97°]", "S1 and S4": "3 Np at 2.75 to 2.80 Å and 3 Rb at 3.28 to 3.31 Å", "S2 and S3": "1 Hg at 2.47 Å, 2 Np at 2.82 Å and 2 Rb at 3.35 Å", "S5 and S6": "2 Np at 2.69 Å (96° apart), 1 Hg at 3.08 to 3.09 Å and 2 Rb at 3.34 to 3.41 Å"}, "shortest_distances_of_other_pairs_Å": {"Hg–Np": 3.99, "Np–Np": 3.99, "Rb–Rb": 3.99}, "lowest_mixture_of_other_formulas": [{"formula": "Rb2NpS3", "space_group": "C2/m", "share_of_atoms": 0.456, "formation_energy_eV_per_atom": -1.73, "structure_is_from": "Alexandria"}, {"formula": "Np3S5", "space_group": "Pnma", "share_of_atoms": 0.311, "formation_energy_eV_per_atom": -2.07, "structure_is_from": "the Materials Project"}, {"formula": "Rb2Hg3S4", "space_group": "Ibam", "share_of_atoms": 0.2, "formation_energy_eV_per_atom": -0.713, "structure_is_by_analogy": true}, {"formula": "RbNp2S6", "space_group": "Immm", "share_of_atoms": 0.033, "formation_energy_eV_per_atom": -1.56, "structure_is_from": "OQMD"}], "energy_above_that_mixture_meV_per_atom": 58}, "structure": {"cell": {"a": 13.564, "b": 8.424, "c": 16.023, "beta": 108.07}, "sites": [["Rb", "2a", 0, 0, 0], ["Rb", "2d", 0, 0.5, 0.5], ["Rb", "4e", 0.25, 0.25, 0], ["Rb", "4f", 0.25, 0.25, 0.5], ["Hg", "4i", 0.2495, 0, 0.2496], ["Np", "4i", 0.2501, 0, 0.7501], ["Np", "8j", 0, 0.2498, 0.2502], ["S", "4i", 0.1153, 0, 0.8479], ["S", "4i", 0.1292, 0, 0.338], ["S", "4i", 0.3709, 0, 0.1622], ["S", "4i", 0.3847, 0, 0.6519], ["S", "8j", 0.1231, 0.2822, 0.1478], ["S", "8j", 0.1236, 0.2176, 0.6482]], "relaxed_in": "r²SCAN+rVV10", "before_relaxation": {"source": "a calculated one from the Alexandria database", "space_group": "R-3m", "cell": {"a": 8.103, "c": 23.202}, "sites": [["Rb", "9d", 0.5, 0, 0.5], ["Hg", "3a", 0, 0, 0], ["Np", "9e", 0.5, 0, 0], ["S", "6c", 0, 0, 0.2702], ["S", "18h", 0.1588, 0.8412, 0.6037]]}}, "notes_on_the_results": {"notes": ["The crystal's relaxation began in space group R-3m with 15 atoms in the primitive cell, and didn't keep that symmetry.", "Through its 6 S, Hg shares edges with 6 Np. Through its 6 S, each Np shares edges with 2 Hg and 4 Np. That count leaves out Rb.", "The formation energy is relative to bcc Rb, solid Hg, α-Np and orthorhombic S₈.", "Against the structure on which the magnetic orders were first compared, the lowest one's relaxation strains the crystal by up to 4.3% and shifts atoms by up to 0.34 Å.", "Any gap is under 0.05 eV. Its Fermi level lies about 0.1 eV above a gap of about 0.4 eV, with 4 electrons between them for every 60 atoms. r²SCAN puts the filled 5f levels of neptunium too high and the empty ones too low, which can close a gap."]}, "run_times": {"relaxation_and_ground_state": ["The learned potential PET-OMat, first guess at the structure, which DFT may not use (15 atoms): 11 s on 4 vCPUs (Intel Xeon).", "r²SCAN+rVV10 single point (15 atoms, 25 k-points, spin-polarised): 3.2 min on 4 vCPUs (Intel Xeon).", "r²SCAN+rVV10 single point, 10 runs (spin-polarised): from 54 s (15 atoms, 256 k-points, light settings) to 20 min (60 atoms, 64 k-points, light settings) on 16 vCPUs, summing to 46 min.", "r²SCAN+rVV10 single point, 3 runs (60 atoms, 64 k-points, spin-polarised): from 16 min to 85 min (light settings) on 32 vCPUs (Intel Xeon), summing to 2.3 h.", "r²SCAN+rVV10 relaxation, 9 runs (spin-polarised): from 1.9 min (15 atoms, 6×6×6 k-mesh, 2 steps) to 1.9 h (60 atoms, 24 k-points, 9 steps) on 16 vCPUs, summing to 4.8 h.", "r²SCAN+rVV10 relaxation (30 atoms, 108 k-points, spin-polarised, 2 steps): 16 min on 32 vCPUs (Intel Xeon).", "r²SCAN+rVV10 single point, with its SCF unconverged (60 atoms, 64 k-points, spin-polarised, light settings): 83 min on 16 vCPUs (Intel Xeon).", "r²SCAN+rVV10 single point with band energies (60 atoms, 64 k-points, bands at 62 k-points, spin-polarised): 19 min on 32 vCPUs (Intel Xeon).", "r²SCAN+rVV10 single point with density of states (60 atoms, 15 k-points, 120-point k-mesh for the density of states, spin-polarised): 17 min on 16 vCPUs (Intel Xeon).", "r²SCAN+rVV10+SOC single point with density of states (60 atoms, 15 k-points, 120-point k-mesh for the density of states): 7.4 h on 16 vCPUs (Intel Xeon).", "Together these used 327 vCPU-hours."]}}